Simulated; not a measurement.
{"material": "amorphous C₈₀Si₂₀ at 3.101 g/cm³", "family": "covalent amorphous films", "design": {"base": "C", "second": "Si", "second_percent": 20, "third": null, "third_percent": 0, "fourth": null, "fourth_percent": 0, "packing": 105}, "nominal_atomic_percent": {"C": 80.0, "Si": 20.0}, "method": "One cell of this glass, which learned potentials quenched from the melt and DFT then relaxed. One cell's values scatter about the glass's. Springs hindered gas molecules from forming while it was hot, and where there is Si they also hinder any O from bonding to C or H. The density is an input. So fast a quench leaves far more dangling bonds than a real film has, and the composition may really crystallise or unmix. VASP then calculated the cells in r²SCAN+rVV10 at one k-point, without spin. A cell counts as relaxed if no force is over 0.15 eV/Å. A learned potential proposes how the ions follow a strain or a field, and directions in which it slides are pinned. That can leave one cell's modulus a fifth too high. The moduli are Voigt's averages, an upper bound. Neighbours are counted within 0.4 Å of the sum of their covalent radii but not across four-membered rings, and their means are over the atoms other than hydrogen. The mean bond length averages each kind of bond's median, and leaves out bonds to hydrogen. The formation energy is from the elements' crystals and molecules, whose runs had their own cutoff and k-meshes, with no correction. The electrons' responses are plain r²SCAN's. The spectrum is of independent electrons on a finer mesh, with the empty bands raised by HSE06's shift. The index is at 633 nm, from ε∞ in a finite field, with that spectrum's dispersion. A defect's absorption can pull a cell's index below √ε∞.", "check_against_measurements": {"summary": "Against measurements on deposited films, at their measured densities, this method's mean error, and its root-mean-square error in a change, were: Young's modulus 15% high and 31% (9 cases, and 4 with no value); index 31% high and 76% (10 cases, and 7 with no value); dielectric constant κ 4% low and 23% (13 cases, and 1 with no value). Over amorphous materials of all sorts, they were 1% high and 2% for 50 bond lengths, and 1% high and 13% for 53 coordination numbers. The index did no better than predicting no change. No formation energy or thermal conductivity was compared.", "properties": {"Young's modulus": {"bar": "missed, with an error in a change of 31%, against a bar of 22% and 143% for predicting no change", "least_change_taken_as_resolved": "37%"}, "dielectric constant κ": {"bar": "missed, with an error in a change of 23%, against a bar of 15% and 40% for predicting no change", "least_change_taken_as_resolved": "27%"}, "mean bond length": {"bar": "missed, with an error in a change of 2.7% among films, against a bar of 2% and 22% for predicting no change", "least_change_taken_as_resolved": "4%"}, "mean coordination number": {"bar": "missed, with an error in a change of 13% (15% among films), against a bar of 10% and 69% for predicting no change", "least_change_taken_as_resolved": "17%"}}, "failed": {"refractive index": "an error in a change of 76%, against a bar of 3.5% and 18% for predicting no change"}}, "atoms_in_the_cell": {"C": 80, "Si": 20}, "density_g_per_cm3": 3.101, "youngs_modulus_gpa": 388.368, "mean_coordination": 3.68, "mean_bond_length_angstrom": 1.651, "formation_energy_ev_per_atom": 0.61, "pressure_gpa": 16.658, "bulk_modulus_gpa": 274.871, "shear_modulus_gpa": 153.564, "hse06_gap_between_levels_at_gamma_ev": 0.502, "failures": ["It gave no response to a field. Its ε∞ was very uneven or far too large, as a level in the gap can make it, and is left out."], "structure_from_the_learned_potential": {"cubic_cell_side_angstrom": 9.342, "positions_angstrom": {"C": [[6.762, 6.256, 5.433], [4.57, 7.718, 4.634], [3.535, 1.046, 5.419], [5.411, 0.686, 2.424], [6.997, 0.143, 4.072], [2.966, 7.297, 8.835], [7.036, 3.737, 6.649], [3.38, 6.998, 5.296], [4.022, 0.669, 2.081], [5.032, 1.551, 4.792], [9.195, 4.769, 4.918], [7.477, 7.241, 0.72], [7.204, 8.237, 3.199], [5.739, 0.801, 3.723], [3.996, 6.153, 8.597], [1.294, 5.208, 7.134], [0.943, 1.626, 8.103], [3.02, 2.074, 9.171], [5.566, 0.336, 0.076], [5.209, 3.197, 0.388], [0.386, 1.257, 0.035], [1.146, 4.16, 4.467], [6.758, 7.222, 7.671], [6.184, 4.328, 2.162], [4.703, 2.815, 7.503], [3.289, 1.858, 2.279], [6.036, 1.473, 5.97], [7.458, 3.957, 1.621], [0.25, 7.058, 2.298], [3.505, 2.776, 3.226], [2.334, 4.768, 5.086], [8.113, 1.634, 7.094], [4.109, 2.987, 8.878], [5.975, 3.582, 7.628], [2.976, 7.899, 0.81], [5.282, 8.138, 5.928], [7.573, 1.181, 8.31], [8.692, 0.831, 2.648], [8.305, 4.269, 7.318], [5.214, 6.428, 0.041], [2.228, 2.014, 7.999], [2.565, 4.628, 6.521], [1.192, 1.369, 1.225], [7.825, 7.987, 7.074], [7.845, 0.465, 1.387], [4.748, 4.115, 4.678], [3.787, 4.577, 1.718], [2.559, 0.368, 4.447], [2.735, 6.031, 4.441], [3.529, 4.805, 4.158], [8.107, 3.93, 4.139], [1.475, 1.18, 3.825], [3.02, 4.118, 2.931], [4.489, 2.814, 4.254], [2.425, 1.951, 1.108], [1.522, 4.361, 2.983], [6.182, 5.657, 2.712], [5.314, 1.379, 7.286], [0.181, 1.523, 6.858], [0.75, 1.106, 2.549], [5.838, 6.791, 6.542], [1.696, 8.475, 7.218], [8.517, 4.128, 2.605], [6.172, 0.927, 8.376], [6.314, 3.533, 8.96], [0.484, 4.105, 2.038], [6.295, 0.238, 1.359], [5.055, 3.847, 1.574], [0.232, 7.998, 5.067], [6.465, 6.92, 9.008], [8.156, 2.393, 4.68], [7.321, 2.284, 6.027], [7.188, 8.422, 1.656], [2.974, 8.633, 7.99], [3.143, 7.318, 2.11], [8.585, 4.138, 8.681], [7.535, 3.805, 0.218], [8.393, 0.88, 0.09], [7.96, 1.235, 3.806], [9.293, 4.902, 6.482]], "Si": [[8.566, 6.517, 5.641], [4.184, 9.327, 6.827], [0.003, 7.088, 0.445], [4.652, 6.21, 1.751], [1.793, 6.308, 2.869], [3.09, 4.605, 9.335], [0.785, 4.627, 0.201], [6.508, 4.531, 5.026], [4.1, 5.919, 6.763], [3.712, 0.11, 0.32], [3.624, 8.678, 3.314], [0.679, 2.276, 5.077], [9.024, 8.355, 3.395], [3.107, 2.729, 6.538], [6.809, 9.097, 5.87], [0.01, 8.927, 6.757], [7.965, 6.01, 2.105], [6.096, 6.943, 3.926], [1.365, 6.811, 8.014], [1.988, 8.217, 5.458]]}}, "structure_relaxed_by_dft": {"cubic_cell_side_angstrom": 9.342, "positions_angstrom": {"C": [[6.771, 6.232, 5.445], [4.598, 7.735, 4.661], [3.552, 1.043, 5.406], [5.43, 0.732, 2.434], [6.989, 0.151, 4.068], [3.001, 7.265, 8.818], [7.033, 3.719, 6.651], [3.394, 7.009, 5.306], [4.033, 0.677, 2.092], [4.983, 1.544, 4.807], [9.199, 4.753, 4.928], [7.477, 7.226, 0.746], [7.22, 8.25, 3.193], [5.725, 0.803, 3.734], [3.997, 6.153, 8.568], [1.276, 5.192, 7.154], [0.924, 1.638, 8.105], [3.013, 2.045, 9.175], [5.566, 0.413, 0.102], [5.188, 3.214, 0.381], [0.379, 1.235, 0.038], [1.138, 4.203, 4.444], [6.792, 7.149, 7.704], [6.19, 4.324, 2.155], [4.681, 2.796, 7.495], [3.284, 1.858, 2.269], [6.005, 1.478, 5.959], [7.453, 3.913, 1.623], [0.296, 7.131, 2.253], [3.476, 2.77, 3.216], [2.323, 4.776, 5.081], [8.092, 1.554, 7.052], [4.075, 2.994, 8.863], [5.969, 3.553, 7.614], [3.201, 7.848, 0.802], [5.334, 8.113, 5.968], [7.57, 1.14, 8.301], [8.616, 0.938, 2.614], [8.3, 4.236, 7.307], [5.205, 6.466, 0.066], [2.211, 1.98, 7.995], [2.559, 4.638, 6.51], [1.19, 1.325, 1.228], [7.926, 7.81, 7.113], [7.833, 0.455, 1.386], [4.73, 4.106, 4.673], [3.782, 4.571, 1.72], [2.538, 0.36, 4.448], [2.735, 6.05, 4.434], [3.499, 4.804, 4.149], [8.123, 3.946, 4.136], [1.38, 1.112, 3.862], [3.002, 4.13, 2.919], [4.479, 2.816, 4.247], [2.413, 1.941, 1.11], [1.502, 4.353, 2.977], [6.191, 5.646, 2.739], [5.311, 1.382, 7.284], [0.179, 1.495, 6.851], [0.725, 1.135, 2.574], [5.867, 6.757, 6.556], [1.684, 8.489, 7.234], [8.518, 4.191, 2.584], [6.183, 0.923, 8.364], [6.292, 3.546, 8.948], [0.502, 4.178, 2.002], [6.293, 0.268, 1.361], [5.045, 3.825, 1.591], [0.228, 8.008, 5.049], [6.461, 6.908, 9.041], [8.132, 2.405, 4.669], [7.288, 2.281, 6.013], [7.192, 8.433, 1.666], [2.971, 8.627, 8.003], [3.18, 7.321, 2.13], [8.578, 4.101, 8.669], [7.522, 3.8, 0.222], [8.4, 0.826, 0.076], [7.883, 1.287, 3.768], [9.291, 4.878, 6.471]], "Si": [[8.558, 6.554, 5.697], [4.194, 9.312, 6.828], [9.322, 7.121, 0.408], [4.648, 6.196, 1.761], [1.803, 6.369, 2.877], [3.113, 4.607, 9.324], [0.796, 4.674, 0.109], [6.513, 4.522, 5.018], [4.1, 5.91, 6.751], [3.749, 0.145, 0.306], [3.64, 8.702, 3.343], [0.663, 2.245, 5.116], [9.069, 8.422, 3.376], [3.071, 2.699, 6.526], [6.862, 9.121, 5.9], [0.001, 8.922, 6.746], [7.989, 6.073, 2.174], [6.118, 6.952, 3.954], [1.356, 6.824, 8.001], [1.984, 8.224, 5.474]]}}, "run_times": ["melt and quenches on learned NEPs in LAMMPS, and an anneal on PET-MAD-S 1.6, 6 runs (100 atoms): 3,982 to 4,100 s each on 4 vCPUs (AMD EPYC).", "r²SCAN+rVV10 relaxation in VASP, 6 runs (100 atoms): 310 to 486 s each on 16 vCPUs (AMD EPYC, Intel Xeon).", "r²SCAN response to a field in VASP (100 atoms): 2,309 s on 16 vCPUs (AMD EPYC).", "r²SCAN+rVV10 force constants in VASP (100 atoms): 752 s on 16 vCPUs (AMD EPYC).", "r²SCAN+rVV10 elastic constants in VASP, 6 runs (100 atoms): 404 to 955 s each on 16 vCPUs (AMD EPYC, Intel Xeon).", "HSE06 levels in VASP, 4 runs (100 atoms): 43 to 228 s each on 16 vCPUs (AMD EPYC, Intel Xeon).", "r²SCAN optical spectrum in VASP, 4 runs (100 atoms): 189 to 366 s each on 16 vCPUs (AMD EPYC).", "r²SCAN response to a field in VASP, with no result, 3 runs: 43 to 49 s each on 16 vCPUs (AMD EPYC)."]}